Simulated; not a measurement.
{"formula": "AlW4Se8", "space_group": "F-43m", "property": "band gap and magnetic moments under pressure", "method": {"name": "r²SCAN, from cells of slightly less and more volume with the shape and atoms relaxed, at 0 K", "program": "dft", "known_error": "In our tests of r²SCAN on nine mostly stiff crystals without moments, the gap's dE/d ln V was on average 1.0 eV from the measured one and its dE/dP 7 meV per GPa, though a soft crystal's error per GPa can be many times that, and those tests say nothing of a magnet's slopes."}, "notes": ["The slopes leave out spin–orbit coupling, which can change them.", "The remaining notes are on the crystal's structure and ground state.", "With spin–orbit coupling a gap in r²SCAN is usually too narrow, so it needn't be nearer the real one than the gap without.", "r²SCAN can choose the wrong magnetic order, or give one to a crystal that really has none."], "caution": "Some of these results are doubtful; see the notes after them.", "values": {"gap_slope_with_pressure_meV_per_GPa": -16.4, "gap_slope_with_log_volume_eV": 1.5, "least_direct_gap_slope_with_log_volume_eV": 0.9, "log_moment_slope_with_log_volume": 0.41, "hydrostatic_bulk_modulus_GPa": 91.2}, "structure": {"cell": {"a": 10.236}, "sites": [["Al", "4a", 0, 0, 0], ["W", "16e", 0.4012, 0.4012, 0.4012], ["Se", "16e", 0.1357, 0.1357, 0.1357], ["Se", "16e", 0.6365, 0.6365, 0.6365]], "relaxed_in": "r²SCAN", "starting_structure": "a guess, made by putting other elements into a structure that a learned potential had relaxed, and scaling its cell"}, "ground_state": {"method": "r²SCAN", "program": "dft", "energy_above_hull_meV_per_atom": 79, "band_gap_eV": 0.37, "band_gap_with_spin_orbit_eV": 0.21, "magnetic_order": "ferromagnetic"}, "notes_on_the_results": {"notes": ["With 1% less and more volume (steps of 0.01 in ln V), and the shape and atoms relaxed, in the same magnetic order, the pressure changes by +0.94 and −0.89 GPa, which is a bulk modulus of 91.2 GPa.", "The r²SCAN gap changes by −15 meV when squeezed and by +15 meV when stretched, so dE/d ln V is 1.50 eV and dE/dP is −16.4 meV per GPa.", "The least direct gap changes by −9 meV when squeezed and by +9 meV when stretched, so its dE/d ln V is 0.90 eV and its dE/dP is −9.8 meV per GPa.", "The integral of the spin density's size, which is 0.09 μB per atom, changes by −0.41% when squeezed and by +0.41% when stretched, so d ln m/d ln V is 0.41. The net moment doesn't change.", "A slope of under 1 eV in the volume is within the method's error, so even its sign is unsure.", "The remaining notes are on the crystal's structure and ground state.", "A distortion to a lower symmetry strains the crystal by up to 1.3% and shifts atoms by up to 0.07 Å, which is averaged out in the structure that is given.", "In r²SCAN, a gap as narrow as this crystal's is often half the real one, or less."]}, "run_times": {"this_property": ["r²SCAN relaxation in a fixed cell, 5 runs (13 atoms, 175 k-points, spin-polarised): from 15 s (1 step) to 2.0 min (6 steps) on 16 vCPUs, summing to 3.6 min.", "r²SCAN single point with band energies, 3 runs (13 atoms, 175 k-points, spin-polarised): from 10 s (bands at 14 k-points) to 40 s (bands at 15 k-points) on 16 vCPUs, summing to 62 s.", "Together these used 74 vCPU-minutes."]}}